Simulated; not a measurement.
{"formula": "Ca2ZnN2", "space_group": "I4/mmm", "property": "Seebeck coefficient against doping and temperature", "of": {"carriers": "holes"}, "method": {"name": "Boltzmann equation at a constant relaxation time, on r²SCAN's bands with spin–orbit coupling", "program": "The DFT code and BoltzTraP2 26.3.1", "known_error": "In our tests on 18 doped crystals with gaps under 1 eV in r²SCAN, it missed 76 measured coefficients by 24 μV/K in the median, and nine in ten by under 100."}, "notes": ["BoltzTraP2 interpolated the bands from 297 k-points that symmetry leaves distinct, and misses further points near the edges by about 1 meV.", "Each mass is that of one parabolic band with as many holes and the same conductivity or Seebeck coefficient. Those are of the holes alone, and count the undoped crystal's own among them.", "The values without an axis are for grains of all orientations side by side.", "While one sign of carrier conducts, the coefficient depends on how the relaxation time changes with energy, and not on its length. The second set of values has scattering in proportion to the density of states, which in doped crystals missed measurements by more, nearly always falling short, and sometimes had the wrong sign.", "The highest power factor is sought among the dopings of 10¹⁷ to 10²¹ per cm³ that give the coefficient the carriers' own sign, and leave the Fermi level within 0.5 eV of the gap.", "Doping only moves the Fermi level in the static crystal's bands, which is crude at 10²¹ per cm³. Phonon drag and polarons are left out, and whether the crystal can be so doped or so heated isn't calculated."], "caution": "Some of these results are doubtful; see the notes after them.", "structure": {"cell": {"a": 3.571, "c": 12.503}, "sites": [["Ca", "4e", 0, 0, 0.3369], ["Zn", "2a", 0, 0, 0], ["N", "4e", 0, 0, 0.1456]], "relaxed_in": "r²SCAN", "starting_structure": "a measured one from the Crystallography Open Database"}, "values": {"net_doping_per_cm3": [1e+18, 1e+19, 1e+20, 1e+21], "seebeck_coefficient_microvolt_per_K": {"300 K": [589, 393, 210, 68], "600 K": [686, 490, 294, 116], "900 K": [300, 522, 338, 149]}, "seebeck_coefficient_with_scattering_by_density_of_states_microvolt_per_K": {"300 K": [498, 304, 141, 52], "600 K": [622, 425, 237, 90], "900 K": [373, 477, 292, 119]}, "seebeck_coefficient_by_axis_microvolt_per_K": {"a": {"300 K": [592, 396, 212, 69], "600 K": [690, 492, 297, 117], "900 K": [290, 523, 340, 150]}, "c": {"300 K": [559, 363, 176, 36], "600 K": [642, 444, 249, 83], "900 K": [525, 493, 301, 126]}}, "conductivity_over_relaxation_time_1e18_per_ohm_m_s": {"300 K": [0.025, 0.25, 2.4, 23], "600 K": [0.024, 0.24, 2.4, 22], "900 K": [0.049, 0.23, 2.2, 21]}, "conductivity_over_relaxation_time_by_axis_1e18_per_ohm_m_s": {"a": {"300 K": [0.034, 0.34, 3.4, 33], "600 K": [0.033, 0.33, 3.3, 32], "900 K": [0.07, 0.33, 3.2, 30]}, "c": {"300 K": [0.0063, 0.063, 0.58, 3.0], "600 K": [0.0044, 0.044, 0.42, 2.8], "900 K": [0.0059, 0.035, 0.33, 2.5]}}, "undoped_seebeck_coefficient_microvolt_per_K": {"600 K": 20, "900 K": 9}, "undoped_seebeck_coefficient_with_scattering_by_density_of_states_microvolt_per_K": {"600 K": 293, "900 K": 139}, "undoped_seebeck_coefficient_by_axis_microvolt_per_K": {"a": {"600 K": -10, "900 K": -4}, "c": {"600 K": 862, "900 K": 392}}, "undoped_conductivity_over_relaxation_time_1e18_per_ohm_m_s": {"600 K": 0.001, "900 K": 0.043}, "undoped_conductivity_over_relaxation_time_by_axis_1e18_per_ohm_m_s": {"a": {"600 K": 0.0015, "900 K": 0.062}, "c": {"600 K": 0.0001, "900 K": 0.0041}}, "undoped_carriers_of_each_sign_per_cm3": {"600 K": 2.2e+16, "900 K": 9.8e+17}, "fermi_level_below_the_valence_band_top_eV": {"300 K": [-0.1, -0.04, 0.03, 0.16], "600 K": [-0.27, -0.15, -0.03, 0.15], "900 K": [-0.43, -0.28, -0.1, 0.13]}, "conductivity_mass_in_electron_masses": {"300 K": [1.1, 1.1, 1.2, 1.2], "600 K": [1.2, 1.2, 1.2, 1.3], "900 K": [1.3, 1.3, 1.3, 1.3]}, "seebeck_mass_in_electron_masses": {"300 K": [2.1, 2.1, 2.2, 2.3], "600 K": [2.2, 2.2, 2.3, 2.1], "900 K": [2.1, 2.1, 2.1, 2.0]}, "highest_power_factor_over_relaxation_time_1e10_W_per_m_K2_s": {"300 K": 13, "600 K": 32, "900 K": 48}, "doping_at_that_power_factor_per_cm3": {"300 K": 4e+20, "600 K": 6e+20, "900 K": 8e+20}, "seebeck_coefficient_at_that_power_factor_microvolt_per_K": {"300 K": 118, "600 K": 155, "900 K": 164}, "gap_of_these_bands_eV": 1.0}, "ground_state": {"method": "r²SCAN", "program": "dft", "energy_above_hull_meV_per_atom": 0, "magnetic_order": "none"}, "notes_on_the_results": {"notes": ["The undoped crystal's own electrons and holes change the coefficient by 10 μV/K or more up to 10¹⁹ per cm³ at 900 K, and the second set's often at heavier doping and lower temperature too. Those values hang on the gap, and on giving electrons and holes the same relaxation time. r²SCAN usually makes a gap too narrow. HSE06 gives these bands a gap of 1.63 eV.", "The bands have a gap of 1.00 eV, against a gap of 1.01 eV without spin–orbit coupling.", "Within 0.3 eV of their top, the valence bands have maxima at the zone-boundary point k = (0, 0, 1) (one valley) and at the zone-boundary point k = (0, 0, 1) (one valley, 0.03 eV lower). Here k is in the reciprocal axes of the conventional cell. Valleys with a barrier of under 15 meV between them count as one.", "The undoped values hang on the gap, and the coefficient above all on the assumption that electrons and holes have the same relaxation time. At 600 K they hold only for a perfect crystal, since a real one's defects can outnumber so few carriers. At 300 K the gap is too wide for the sums to give them.", "The remaining notes are on the crystal's structure and ground state.", "At its size, the gap in r²SCAN is typically 20 to 40% too narrow, by our tests, and can be under half the real one."]}, "run_times": {"this_property": ["r²SCAN+SOC single point with band energies (5 atoms, 147 k-points, bands at 60 k-points): 18 s on 4 vCPUs (AMD EPYC).", "r²SCAN+SOC single point with band energies, 2 runs (5 atoms, 147 k-points): 9 s (bands at 141 k-points) and 10 s (bands at 136 k-points) on 16 vCPUs (AMD EPYC).", "BoltzTraP2, band interpolation and Boltzmann transport (5 atoms, 6 bands, 297 irreducible k-points): 5 s on 4 vCPUs (Intel Xeon).", "BoltzTraP2, band interpolation and search for valleys (5 atoms, 6 bands, 297 irreducible k-points): 3 s on 4 vCPUs (Intel Xeon).", "Together these used 6.8 vCPU-minutes."]}}